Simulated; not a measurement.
{"material": "Ru₂B₃ on Ge(001)", "family": "metallic compounds on silicon and germanium", "design": {"semiconductor": "Ge", "face": "(001)", "contact": "Ru2B3"}, "name": "Ru₂B₃ on Ge(001)", "semiconductor": "Ge", "semiconductor_face": "(001)", "contact": "Ru2B3", "contact_structure": "relaxed from COD 1510952", "contact_space_group": "P6_3/mmc", "spin": "none, so any magnetic order is left out", "terminating_element": null, "segregated_element": null, "method": "Periodic cells of alternating semiconductor and contact, each with two interfaces and its own orientation of the contact, which takes the strain. The learned potential PET-MAD chose each cell's endings and arrangement. Our DFT code then relaxed all but the semiconductor's middle in r²SCAN (PAW, 480 eV). A barrier joins r²SCAN's Fermi level to the bulk's HSE06 band edges through the electrostatic potential in that middle, with spin–orbit coupling in the valence edge. It and the interface energy are means of the cell's two interfaces. The interface energy is against the bulk semiconductor and the strained contact, whose strain energy is the learned potential's, at the chemical potentials given, which are in the middle of any range that is left free, and against the pure element for any added atoms. That with no reservoir has each cell at the potentials that favour it least, of those that the two crystals allow. A relaxation has settled once its forces are under 0.12 eV/Å and the next step promises under 0.03 eV, or once they are under 0.35 eV/Å and two steps have gained under 0.03 eV.", "check_against_measurements": {"summary": "This method failed its comparison with measurements on such contacts. Against published barriers of 12 compound contacts on Si and Ge, half of them sputtered nitrides and most with one reading, it was 0.30 eV off (root mean square). The difference between two contacts was 0.36 eV off, which is worse than the 0.26 eV of predicting none, and had the right sign in only 7 of 18 pairs that differ by 0.2 eV or more. Three of the nitrides, including the worst miss, had an amorphous layer at the interface, which the calculation lacks, but it fails without them too. SiGe and interface energies are unchecked. So these values are this method's, and aren't known to be a real contact's.", "properties": {}}, "known_limit": "In the comparison with measurements, six of the seven contacts on Ge whose electron barriers were calculated under 0.35 eV measure 0.49 to 0.60 eV. So a low calculated electron barrier on Ge, or a high one for holes, is probably not a real contact's.", "notes": ["every interface is clean and at 0 K; the search lets the outer 3 to 4 Å of each crystal mix, which for a reactive metal can take up most or all of the contact, as that may be only 11 Å thick", "the search is short and can miss the lowest arrangement, and the barriers have no image lowering or band bending", "the k-mesh is shifted to leave out the zone's centre, so states at a band's very edge aren't sampled; a negative barrier means that the Fermi level lies in the band, and its size is rough", "VASP supplied the band edges' small steps from the k-mesh to the true extrema, and the spin–orbit shift"], "caution": "Some of these results are doubtful; see the notes after them.", "electron_barrier_eV": 0.55, "hole_barrier_eV": 0.1, "hse06_band_gap_eV": 0.65, "interface_energy_J_per_m2": 1.17, "interface_energy_with_no_reservoir_J_per_m2": 1.61, "values_are": "means over the cells", "cells_without_a_result": 0, "barrier_standard_error_eV": 0.08, "barrier_standard_error_is": "from the 0.14 eV by which such a contact's cells usually scatter", "chemical_potentials_against_the_elements_eV": {"Ge": 0.0, "Ru": -0.45, "B": -0.3}, "cells": [{"contact_face": "(0001)", "contact_strains_percent": [6.7, -5.0], "area_angstrom2": 96.6, "formula": "B143Ge90Ru105", "electron_barrier_eV": 0.56, "hole_barrier_eV": 0.09, "interface_energy_J_per_m2": 1.05, "rough_electron_barriers_at_the_semiconductors_upper_and_lower_faces_from_the_field_in_its_middle_eV": [0.69, 0.44], "depth_of_the_deepest_atom_whose_bonding_differs_from_the_bulks_angstrom": 5.7, "k_mesh": [4, 2, 1], "largest_force_eV_per_angstrom": 0.113, "relaxation_settled": true, "thickest_mixed_layer_angstrom": 1.2, "contact_atoms": 248, "contact_atoms_over_3.6_angstrom_from_the_semiconductors": 210, "structure_from_the_learned_potential": {"lattice_angstrom": [[-8.027, 0.0, 0.0], [-4.013, -12.04, 0.0], [0.103, 5.314, 45.971]], "species": ["B", "B", "B", "B", "B", "B", "B", "B", "B", "B", "B", "B", "B", "B", "B", "B", "B", "B", "B", "B", "B", "B", "B", "B", "B", "B", "Ru", "Ru", "Ru", "Ru", "Ru", "Ru", "Ru", "Ru", "Ru", "Ru", "Ru", "Ru", "Ru", "Ge", "Ge", "Ge", "Ge", "Ge", "Ge", "Ge", "Ge", "Ge", "Ru", "Ge", "Ge", "Ge", "Ge", "Ge", "Ge", "Ge", "Ge", "Ge", "Ge", "Ge", "Ge", "Ge", "Ge", "Ge", "Ge", "Ge", "Ge", "Ge", "Ge", "Ge", "Ge", "Ge", "Ge", "Ge", "Ge", "Ge", "Ge", "Ge", "Ge", "Ge", "Ge", "Ge", "Ge", "Ge", "Ge", "Ge", "Ge", "Ge", "Ge", "Ge", "Ge", "Ge", "Ge", "Ge", "Ge", "Ge", "Ge", "Ge", "Ge", "Ge", "Ge", "Ge", "Ge", "Ge", "Ge", "Ge", "Ge", "Ge", "Ge", "Ge", "Ge", "Ge", "Ge", "Ge", "Ge", "Ge", "Ge", "Ge", "Ge", "Ge", "Ge", "Ge", "Ge", "Ge", "Ge", "Ge", "Ge", "Ge", "Ge", "Ge", "Ru", "Ru", "Ru", "Ru", "Ru", "Ru", "Ru", "Ru", "Ru", "Ru", "Ru", "Ru", "Ru", "B", "B", "B", "B", "B", "B", "B", "B", "B", "B", "B", "B", "B", "B", "B", "B", "B", "B", "B", "B", "B", "B", "B", "B", "B", "B", "Ru", "Ru", "Ru", "Ru", "Ru", "Ru", "Ru", "Ru", "Ru", "Ru", "Ru", "Ru", "Ru", "B", "B", "B", "B", "B", "B", "B", "B", "B", "B", "B", "B", "B", "Ru", "Ru", "Ru", "Ru", "Ru", "Ru", "Ru", "Ru", "Ru", "Ru", "Ru", "Ru", "Ru", "B", "B", "B", "B", "B", "B", "B", "B", "B", "B", "B", "B", "B", "B", "B", "B", "B", "B", "B", "B", "B", "B", "B", "B", "B", "B", "Ru", "Ru", "Ru", "Ru", "Ru", "Ru", "Ru", "Ru", "Ru", "Ru", "Ru", "Ru", "Ru", "B", "B", "B", "B", "B", "B", "B", "B", "B", "B", "B", "B", "B", "Ru", "Ru", "Ru", "Ru", "Ru", "Ru", "Ru", "Ru", "Ru", "Ru", "Ru", "Ru", "Ru", "B", "B", "B", "B", "B", "B", "B", "B", "B", "B", "B", "B", "B", "B", "B", "B", "B", "B", "B", "B", "B", "B", "B", "B", "B", "B", "Ru", "Ru", "Ru", "Ru", "Ru", "Ru", "Ru", "Ru", "Ru", "Ru", "Ru", "Ru", "Ru", "B", "B", "B", "B", "B", "B", "B", "B", "B", "B", "B", "B", "B", "Ru", "Ru", "Ru", "Ru", "Ru", "Ru", "Ru", "Ru", "Ru", "Ru", "Ru", "Ru", "Ru"], "cartesian_positions_angstrom": [[-9.368, -8.446, -13.123], [-3.227, -1.019, -13.087], [-9.07, -5.666, -13.1], [-6.32, -4.729, -13.093], [-9.687, -11.221, -13.091], [-6.612, -7.51, -13.098], [-3.82, -6.574, -13.102], [-4.133, -9.354, -13.092], [-6.916, -10.292, -13.074], [-0.427, -0.106, -13.071], [-3.537, -3.796, -13.075], [-8.777, -2.889, -13.061], [-5.999, -1.956, -13.056], [-10.479, -9.697, -12.32], [-10.161, -6.924, -12.315], [-4.628, -5.066, -12.297], [-1.521, -1.366, -12.283], [-4.901, -7.816, -12.296], [-5.219, -10.623, -12.282], [-6.782, -0.442, -12.272], [-1.85, -4.163, -12.273], [-7.394, -6.002, -12.274], [-7.692, -8.786, -12.271], [-8.017, -11.532, -12.258], [-7.109, -3.201, -12.252], [-4.316, -2.274, -12.239], [-9.409, -8.43, -11.01], [-3.142, -1.013, -10.983], [-3.819, -6.545, -10.994], [-6.286, -4.728, -10.98], [-9.085, -5.688, -10.984], [-9.75, -11.211, -10.977], [-4.146, -9.35, -10.992], [-0.451, -0.094, -10.98], [-3.516, -3.8, -10.982], [-6.542, -7.526, -10.977], [-8.866, -2.898, -10.944], [-6.832, -10.304, -10.945], [-6.026, -1.935, -10.932], [-10.436, -9.748, -9.1], [-5.546, -6.156, -9.079], [-2.589, -2.302, -8.968], [-9.56, -7.237, -8.818], [-6.218, -8.887, -8.807], [-6.18, -3.369, -8.776], [-1.537, -4.591, -8.747], [-6.306, -11.744, -8.727], [-6.091, -0.409, -8.707], [-3.495, -6.046, -7.921], [-4.008, -8.478, -7.632], [-4.068, -3.662, -7.452], [-0.138, -0.066, -7.288], [-8.185, -12.007, -7.101], [-7.9, -8.03, -7.138], [-7.886, -4.013, -7.077], [-7.947, -6.038, -5.68], [-8.072, -1.994, -5.714], [-4.005, -6.019, -5.65], [-4.014, -1.968, -5.658], [-8.079, -10.003, -5.679], [-4.014, -10.116, -5.742], [-6.02, -10.033, -4.257], [-6.02, -6.02, -4.257], [-10.033, -10.033, -4.257], [-2.007, -6.02, -4.257], [-2.007, -2.007, -4.257], [-6.02, -2.007, -4.257], [-6.02, -8.027, -2.838], [-6.02, -4.013, -2.838], [-10.033, -8.027, -2.838], [-2.007, -4.013, -2.838], [-2.007, 0.0, -2.838], [-6.02, 0.0, -2.838], [-4.013, -12.04, -1.419], [-4.013, -8.027, -1.419], [-8.027, -12.04, -1.419], [-8.027, -8.027, -1.419], [-8.027, -4.013, -1.419], [-4.013, -4.013, -1.419], [-4.013, -10.033, 0.0], [-4.013, -6.02, 0.0], [-8.027, -10.033, 0.0], [-8.027, -6.02, 0.0], [-8.027, -2.007, 0.0], [-4.013, -2.007, 0.0], [-6.02, -2.007, 1.419], [-10.033, -10.033, 1.419], [-2.007, -2.007, 1.419], [-6.02, -10.033, 1.419], [-6.02, -6.02, 1.419], [-2.007, -6.02, 1.419], [-6.02, 0.0, 2.838], [-10.033, -8.027, 2.838], [-2.007, 0.0, 2.838], [-6.02, -8.027, 2.838], [-6.02, -4.013, 2.838], [-2.007, -4.013, 2.838], [-4.013, -4.013, 4.257], [-8.027, -12.04, 4.257], [-8.027, -4.013, 4.257], [-4.013, -12.04, 4.257], [-4.013, -8.027, 4.257], [-8.027, -8.027, 4.257], [-4.021, -1.941, 5.666], [-8.048, -10.036, 5.674], [-8.035, -2.006, 5.716], [-3.983, -10.037, 5.68], [-4.001, -6.085, 5.688], [-8.044, -6.02, 5.726], [-6.02, -10.04, 7.033], [-6.016, -6.131, 7.13], [-2.031, -1.958, 7.137], [-6.013, -1.87, 7.136], [-10.024, -10.062, 7.156], [-10.039, -6.14, 7.206], [-5.397, -4.0, 8.167], [-2.896, -4.043, 8.318], [-6.076, -11.932, 8.579], [-6.01, -8.162, 8.597], [-9.972, -8.184, 8.758], [-10.108, -11.945, 8.766], [-4.062, -8.29, 10.148], [-4.182, -11.333, 10.154], [-8.021, -11.828, 10.177], [-7.889, -8.759, 10.179], [-8.207, -2.008, 10.368], [-3.063, -5.609, 10.461], [-2.918, -2.702, 10.46], [-7.933, -6.016, 10.472], [-5.914, -3.766, 10.497], [-4.584, -9.642, 12.35], [-7.512, -10.476, 12.356], [-4.243, -6.87, 12.382], [-3.755, -1.258, 12.38], [-4.068, -4.05, 12.392], [-6.612, -2.221, 12.407], [-0.83, -0.377, 12.397], [-1.355, -3.057, 12.424], [-7.194, -7.707, 12.412], [-9.884, -8.684, 12.409], [-10.199, -11.461, 12.409], [-9.575, -5.888, 12.443], [-6.796, -4.96, 12.466], [-5.76, -10.865, 13.643], [-5.442, -8.108, 13.657], [-10.994, -9.947, 13.687], [-8.522, -11.772, 13.694], [-5.115, -5.37, 13.717], [-4.841, -2.512, 13.717], [-2.053, -1.568, 13.72], [-7.636, -3.472, 13.74], [-2.634, -7.172, 13.728], [-8.215, -9.004, 13.718], [-7.286, -0.673, 13.735], [-2.353, -4.388, 13.76], [-7.894, -6.238, 13.789], [-4.66, -9.619, 14.472], [-7.422, -10.524, 14.484], [-4.336, -6.854, 14.508], [-9.895, -8.691, 14.503], [-10.205, -11.458, 14.501], [-3.746, -1.258, 14.509], [-4.059, -4.058, 14.529], [-6.532, -2.199, 14.532], [-0.964, -0.331, 14.517], [-7.1, -7.758, 14.53], [-1.283, -3.118, 14.549], [-9.583, -5.901, 14.563], [-6.81, -4.983, 14.574], [-4.81, -2.527, 15.911], [-2.033, -1.589, 15.915], [-7.267, -0.671, 15.915], [-8.497, -11.783, 15.898], [-5.087, -5.326, 15.924], [-2.336, -4.376, 15.935], [-7.588, -3.454, 15.932], [-5.383, -8.103, 15.898], [-2.613, -7.169, 15.919], [-7.861, -6.242, 15.95], [-5.718, -10.859, 15.89], [-10.96, -9.941, 15.893], [-8.174, -9.013, 15.909], [-6.536, -2.201, 17.321], [-3.762, -1.275, 17.313], [-0.976, -0.345, 17.313], [-10.231, -11.464, 17.311], [-6.821, -4.978, 17.33], [-4.064, -4.054, 17.32], [-1.29, -3.119, 17.326], [-7.119, -7.771, 17.321], [-4.348, -6.848, 17.316], [-9.605, -5.906, 17.327], [-7.448, -10.54, 17.309], [-4.665, -9.622, 17.304], [-9.913, -8.696, 17.313], [-4.8, -2.529, 18.731], [-2.023, -1.598, 18.732], [-7.267, -0.675, 18.732], [-8.498, -11.789, 18.726], [-5.094, -5.313, 18.733], [-2.326, -4.379, 18.736], [-7.576, -3.455, 18.737], [-5.393, -8.093, 18.726], [-2.619, -7.163, 18.734], [-7.868, -6.237, 18.739], [-5.715, -10.864, 18.723], [-10.959, -9.94, 18.727], [-8.177, -9.014, 18.73], [-6.517, -2.197, 20.125], [-3.739, -1.271, 20.122], [-0.958, -0.345, 20.122], [-10.217, -11.46, 20.122], [-6.816, -4.975, 20.126], [-4.043, -4.05, 20.124], [-1.267, -3.121, 20.125], [-7.12, -7.755, 20.124], [-4.342, -6.83, 20.123], [-9.592, -5.9, 20.124], [-7.436, -10.534, 20.121], [-4.654, -9.61, 20.121], [-9.9, -8.682, 20.122], [-4.825, -2.53, 20.902], [-2.047, -1.603, 20.902], [-7.294, -0.677, 20.902], [-8.527, -11.791, 20.9], [-5.126, -5.311, 20.903], [-2.351, -4.383, 20.904], [-7.601, -3.457, 20.904], [-5.432, -8.088, 20.9], [-2.653, -7.161, 20.902], [-7.902, -6.236, 20.904], [-5.747, -10.865, 20.899], [-10.992, -9.939, 20.9], [-8.212, -9.013, 20.901], [-6.545, -2.198, 22.297], [-3.768, -1.272, 22.295], [-0.989, -0.345, 22.295], [-10.249, -11.46, 22.295], [-6.848, -4.977, 22.298], [-4.072, -4.051, 22.297], [-1.296, -3.124, 22.297], [-7.154, -7.757, 22.297], [-4.376, -6.831, 22.296], [-9.625, -5.903, 22.297], [-7.469, -10.534, 22.295], [-4.688, -9.608, 22.294], [-9.935, -8.682, 22.296], [-4.808, -2.522, 23.701], [-2.031, -1.595, 23.701], [-7.279, -0.669, 23.701], [-8.513, -11.782, 23.701], [-5.112, -5.302, 23.702], [-2.336, -4.375, 23.702], [-7.585, -3.449, 23.702], [-5.421, -8.079, 23.702], [-2.642, -7.153, 23.702], [-7.89, -6.227, 23.702], [-5.734, -10.856, 23.701], [-10.98, -9.93, 23.701], [-8.2, -9.004, 23.702], [-6.542, -2.198, 25.109], [-3.765, -1.271, 25.109], [-0.987, -0.344, 25.109], [-10.249, -11.459, 25.11], [-6.847, -4.977, 25.11], [-4.069, -4.05, 25.11], [-1.292, -3.124, 25.109], [-7.157, -7.755, 25.112], [-4.377, -6.829, 25.111], [-9.625, -5.903, 25.111], [-7.47, -10.532, 25.11], [-4.69, -9.607, 25.11], [-9.937, -8.681, 25.111], [-4.818, -2.53, 26.502], [-2.041, -1.603, 26.501], [-7.291, -0.677, 26.502], [-8.527, -11.79, 26.503], [-5.123, -5.309, 26.503], [-2.346, -4.382, 26.502], [-7.595, -3.457, 26.502], [-5.435, -8.086, 26.504], [-2.655, -7.16, 26.504], [-7.903, -6.235, 26.504], [-5.748, -10.864, 26.503], [-10.995, -9.938, 26.504], [-8.216, -9.012, 26.505], [-6.508, -2.198, 27.28], [-3.731, -1.27, 27.28], [-0.954, -0.345, 27.28], [-10.217, -11.459, 27.281], [-6.812, -4.978, 27.281], [-4.035, -4.05, 27.28], [-1.257, -3.124, 27.279], [-7.125, -7.757, 27.284], [-4.345, -6.831, 27.283], [-9.592, -5.904, 27.282], [-7.439, -10.533, 27.282], [-4.66, -9.608, 27.283], [-9.906, -8.682, 27.284], [-4.786, -2.529, 28.672], [-2.01, -1.603, 28.67], [-7.26, -0.677, 28.673], [-8.499, -11.787, 28.675], [-5.089, -5.31, 28.676], [-2.312, -4.383, 28.672], [-7.559, -3.459, 28.674], [-5.404, -8.087, 28.679], [-2.623, -7.161, 28.678], [-7.868, -6.236, 28.678], [-5.72, -10.863, 28.677], [-10.967, -9.938, 28.679], [-8.186, -9.011, 28.68], [-6.516, -2.204, 30.08], [-3.745, -1.27, 30.08], [-0.967, -0.346, 30.081], [-10.234, -11.46, 30.087], [-6.818, -4.988, 30.085], [-4.048, -4.056, 30.083], [-1.262, -3.13, 30.077], [-7.139, -7.764, 30.095], [-4.359, -6.838, 30.092], [-9.602, -5.914, 30.084], [-7.455, -10.533, 30.09], [-4.678, -9.615, 30.093], [-9.923, -8.69, 30.094], [-4.782, -2.524, 31.486], [-2.005, -1.604, 31.474], [-7.261, -0.679, 31.484], [-8.503, -11.782, 31.49], [-5.09, -5.309, 31.5], [-2.312, -4.384, 31.478], [-7.549, -3.464, 31.486], [-5.404, -8.088, 31.505], [-2.624, -7.163, 31.5], [-7.869, -6.232, 31.496], [-5.726, -10.863, 31.503], [-10.976, -9.934, 31.506], [-8.194, -9.007, 31.51]]}, "structure_relaxed_in_r2scan": {"lattice_angstrom": [[-8.027, 0.0, 0.0], [-4.013, -12.04, 0.0], [0.115, 5.32, 45.872]], "species": ["B", "B", "B", "B", "B", "B", "B", "B", "B", "B", "B", "B", "B", "B", "B", "B", "B", "B", "B", "B", "B", "B", "B", "B", "B", "B", "Ru", "Ru", "Ru", "Ru", "Ru", "Ru", "Ru", "Ru", "Ru", "Ru", "Ru", "Ru", "Ru", "Ge", "Ge", "Ge", "Ge", "Ge", "Ge", "Ge", "Ge", "Ge", "Ru", "Ge", "Ge", "Ge", "Ge", "Ge", "Ge", "Ge", "Ge", "Ge", "Ge", "Ge", "Ge", "Ge", "Ge", "Ge", "Ge", "Ge", "Ge", "Ge", "Ge", "Ge", "Ge", "Ge", "Ge", "Ge", "Ge", "Ge", "Ge", "Ge", "Ge", "Ge", "Ge", "Ge", "Ge", "Ge", "Ge", "Ge", "Ge", "Ge", "Ge", "Ge", "Ge", "Ge", "Ge", "Ge", "Ge", "Ge", "Ge", "Ge", "Ge", "Ge", "Ge", "Ge", "Ge", "Ge", "Ge", "Ge", "Ge", "Ge", "Ge", "Ge", "Ge", "Ge", "Ge", "Ge", "Ge", "Ge", "Ge", "Ge", "Ge", "Ge", "Ge", "Ge", "Ge", "Ge", "Ge", "Ge", "Ge", "Ge", "Ge", "Ge", "Ru", "Ru", "Ru", "Ru", "Ru", "Ru", "Ru", "Ru", "Ru", "Ru", "Ru", "Ru", "Ru", "B", "B", "B", "B", "B", "B", "B", "B", "B", "B", "B", "B", "B", "B", "B", "B", "B", "B", "B", "B", "B", "B", "B", "B", "B", "B", "Ru", "Ru", "Ru", "Ru", "Ru", "Ru", "Ru", "Ru", "Ru", "Ru", "Ru", "Ru", "Ru", "B", "B", "B", "B", "B", "B", "B", "B", "B", "B", "B", "B", "B", "Ru", "Ru", "Ru", "Ru", "Ru", "Ru", "Ru", "Ru", "Ru", "Ru", "Ru", "Ru", "Ru", "B", "B", "B", "B", "B", "B", "B", "B", "B", "B", "B", "B", "B", "B", "B", "B", "B", "B", "B", "B", "B", "B", "B", "B", "B", "B", "Ru", "Ru", "Ru", "Ru", "Ru", "Ru", "Ru", "Ru", "Ru", "Ru", "Ru", "Ru", "Ru", "B", "B", "B", "B", "B", "B", "B", "B", "B", "B", "B", "B", "B", "Ru", "Ru", "Ru", "Ru", "Ru", "Ru", "Ru", "Ru", "Ru", "Ru", "Ru", "Ru", "Ru", "B", "B", "B", "B", "B", "B", "B", "B", "B", "B", "B", "B", "B", "B", "B", "B", "B", "B", "B", "B", "B", "B", "B", "B", "B", "B", "Ru", "Ru", "Ru", "Ru", "Ru", "Ru", "Ru", "Ru", "Ru", "Ru", "Ru", "Ru", "Ru", "B", "B", "B", "B", "B", "B", "B", "B", "B", "B", "B", "B", "B", "Ru", "Ru", "Ru", "Ru", "Ru", "Ru", "Ru", "Ru", "Ru", "Ru", "Ru", "Ru", "Ru"], "cartesian_positions_angstrom": [[-9.374, -8.46, -13.1], [-3.241, -1.027, -13.059], [-9.063, -5.687, -13.076], [-6.325, -4.732, -13.085], [-9.699, -11.234, -13.054], [-6.615, -7.516, -13.097], [-3.814, -6.585, -13.094], [-4.14, -9.362, -13.044], [-6.925, -10.296, -13.05], [-0.435, -0.114, -13.027], [-3.532, -3.803, -13.053], [-8.789, -2.903, -13.029], [-6.016, -1.967, -13.014], [-10.496, -9.715, -12.264], [-10.16, -6.937, -12.285], [-4.649, -5.067, -12.293], [-1.543, -1.38, -12.243], [-4.913, -7.806, -12.289], [-5.24, -10.634, -12.242], [-6.8, -0.455, -12.232], [-1.86, -4.198, -12.239], [-7.383, -6.013, -12.284], [-7.696, -8.798, -12.274], [-8.023, -11.538, -12.247], [-7.136, -3.203, -12.233], [-4.347, -2.292, -12.215], [-9.378, -8.464, -10.987], [-3.177, -1.015, -10.935], [-3.844, -6.514, -10.991], [-6.305, -4.74, -10.956], [-9.027, -5.748, -10.948], [-9.718, -11.26, -10.928], [-4.223, -9.322, -10.93], [-0.481, -0.1, -10.93], [-3.527, -3.807, -10.956], [-6.556, -7.537, -10.963], [-8.882, -2.919, -10.908], [-6.848, -10.316, -10.898], [-6.053, -1.958, -10.862], [-10.444, -9.738, -9.152], [-5.502, -6.148, -9.098], [-2.584, -2.351, -8.977], [-9.523, -7.23, -8.853], [-6.25, -8.807, -8.819], [-6.128, -3.424, -8.778], [-1.496, -4.613, -8.793], [-6.32, -11.748, -8.772], [-6.069, -0.403, -8.706], [-3.471, -6.04, -7.935], [-3.987, -8.474, -7.644], [-4.03, -3.656, -7.415], [-0.132, -0.081, -7.314], [-8.166, -12.023, -7.102], [-7.942, -8.042, -7.114], [-7.885, -4.007, -7.073], [-7.948, -6.039, -5.688], [-8.078, -1.994, -5.714], [-3.99, -6.026, -5.653], [-4.013, -1.956, -5.635], [-8.084, -10.027, -5.672], [-4.026, -10.123, -5.762], [-6.02, -10.033, -4.257], [-6.02, -6.02, -4.257], [-10.033, -10.033, -4.257], [-2.007, -6.02, -4.257], [-2.007, -2.007, -4.257], [-6.02, -2.007, -4.257], [-6.02, -8.027, -2.838], [-6.02, -4.013, -2.838], [-10.033, -8.027, -2.838], [-2.007, -4.013, -2.838], [-2.007, 0.0, -2.838], [-6.02, 0.0, -2.838], [-4.013, -12.04, -1.419], [-4.013, -8.027, -1.419], [-8.027, -12.04, -1.419], [-8.027, -8.027, -1.419], [-8.027, -4.013, -1.419], [-4.013, -4.013, -1.419], [-4.013, -10.033, 0.0], [-4.013, -6.02, 0.0], [-8.027, -10.033, 0.0], [-8.027, -6.02, 0.0], [-8.027, -2.007, 0.0], [-4.013, -2.007, 0.0], [-6.02, -2.007, 1.419], [-10.033, -10.033, 1.419], [-2.007, -2.007, 1.419], [-6.02, -10.033, 1.419], [-6.02, -6.02, 1.419], [-2.007, -6.02, 1.419], [-6.02, 0.0, 2.838], [-10.033, -8.027, 2.838], [-2.007, 0.0, 2.838], [-6.02, -8.027, 2.838], [-6.02, -4.013, 2.838], [-2.007, -4.013, 2.838], [-4.013, -4.013, 4.257], [-8.027, -12.04, 4.257], [-8.027, -4.013, 4.257], [-4.013, -12.04, 4.257], [-4.013, -8.027, 4.257], [-8.027, -8.027, 4.257], [-4.035, -1.94, 5.668], [-8.052, -10.031, 5.677], [-8.027, -2.005, 5.707], [-3.968, -10.04, 5.681], [-3.984, -6.075, 5.704], [-8.042, -6.017, 5.722], [-6.01, -10.03, 7.013], [-6.013, -6.118, 7.118], [-2.031, -1.929, 7.107], [-6.023, -1.878, 7.151], [-10.018, -10.051, 7.186], [-10.021, -6.105, 7.243], [-5.408, -3.999, 8.194], [-2.9, -3.982, 8.312], [-6.057, -11.924, 8.552], [-5.981, -8.15, 8.564], [-9.982, -8.161, 8.792], [-10.058, -11.957, 8.797], [-4.086, -8.272, 10.187], [-4.182, -11.399, 10.18], [-7.942, -11.901, 10.202], [-7.838, -8.719, 10.177], [-8.117, -2.028, 10.388], [-3.165, -5.625, 10.501], [-2.893, -2.803, 10.516], [-7.932, -6.063, 10.529], [-5.844, -3.774, 10.547], [-4.604, -9.637, 12.33], [-7.533, -10.511, 12.325], [-4.29, -6.883, 12.382], [-3.717, -1.304, 12.363], [-4.043, -4.079, 12.422], [-6.566, -2.242, 12.416], [-0.808, -0.404, 12.395], [-1.317, -3.078, 12.425], [-7.191, -7.747, 12.411], [-9.91, -8.689, 12.393], [-10.232, -11.46, 12.398], [-9.625, -5.878, 12.414], [-6.78, -4.995, 12.452], [-5.763, -10.876, 13.636], [-5.467, -8.12, 13.683], [-11.016, -9.951, 13.677], [-8.528, -11.8, 13.679], [-5.118, -5.373, 13.746], [-4.804, -2.53, 13.737], [-2.033, -1.582, 13.724], [-7.608, -3.486, 13.748], [-2.662, -7.172, 13.717], [-8.233, -9.032, 13.708], [-7.265, -0.701, 13.741], [-2.346, -4.385, 13.774], [-7.906, -6.248, 13.772], [-4.676, -9.624, 14.469], [-7.428, -10.542, 14.464], [-4.352, -6.862, 14.52], [-9.902, -8.694, 14.487], [-10.198, -11.458, 14.489], [-3.72, -1.273, 14.508], [-4.037, -4.07, 14.565], [-6.499, -2.21, 14.544], [-0.948, -0.339, 14.521], [-7.115, -7.771, 14.533], [-1.253, -3.124, 14.559], [-9.591, -5.911, 14.549], [-6.803, -4.998, 14.572], [-4.796, -2.536, 15.914], [-2.019, -1.605, 15.911], [-7.265, -0.681, 15.905], [-8.5, -11.796, 15.88], [-5.102, -5.332, 15.929], [-2.328, -4.392, 15.934], [-7.577, -3.463, 15.928], [-5.415, -8.111, 15.897], [-2.64, -7.18, 15.902], [-7.886, -6.255, 15.932], [-5.733, -10.871, 15.875], [-10.982, -9.951, 15.872], [-8.199, -9.033, 15.894], [-6.507, -2.201, 17.316], [-3.731, -1.272, 17.303], [-0.952, -0.346, 17.303], [-10.21, -11.463, 17.296], [-6.813, -4.985, 17.318], [-4.04, -4.059, 17.323], [-1.258, -3.125, 17.323], [-7.123, -7.778, 17.305], [-4.345, -6.852, 17.31], [-9.597, -5.918, 17.314], [-7.437, -10.543, 17.294], [-4.66, -9.626, 17.292], [-9.906, -8.7, 17.292], [-4.801, -2.537, 18.714], [-2.024, -1.609, 18.711], [-7.268, -0.685, 18.708], [-8.504, -11.8, 18.7], [-5.107, -5.322, 18.72], [-2.328, -4.393, 18.72], [-7.576, -3.467, 18.72], [-5.415, -8.103, 18.707], [-2.636, -7.174, 18.71], [-7.885, -6.247, 18.719], [-5.728, -10.875, 18.699], [-10.975, -9.95, 18.697], [-8.196, -9.025, 18.705], [-6.508, -2.206, 20.092], [-3.731, -1.279, 20.088], [-0.952, -0.353, 20.086], [-10.213, -11.467, 20.084], [-6.815, -4.987, 20.096], [-4.037, -4.06, 20.094], [-1.259, -3.131, 20.093], [-7.124, -7.766, 20.09], [-4.345, -6.841, 20.091], [-9.592, -5.913, 20.093], [-7.435, -10.542, 20.085], [-4.656, -9.618, 20.084], [-9.904, -8.692, 20.085], [-4.82, -2.543, 20.886], [-2.042, -1.616, 20.884], [-7.29, -0.69, 20.882], [-8.525, -11.804, 20.878], [-5.126, -5.323, 20.891], [-2.348, -4.395, 20.89], [-7.597, -3.47, 20.89], [-5.435, -8.101, 20.882], [-2.656, -7.175, 20.884], [-7.905, -6.249, 20.89], [-5.747, -10.878, 20.877], [-10.994, -9.952, 20.877], [-8.216, -9.026, 20.881], [-6.53, -2.209, 22.267], [-3.753, -1.282, 22.265], [-0.974, -0.357, 22.264], [-10.235, -11.471, 22.262], [-6.836, -4.99, 22.271], [-4.058, -4.062, 22.27], [-1.281, -3.135, 22.269], [-7.144, -7.77, 22.269], [-4.364, -6.844, 22.269], [-9.615, -5.916, 22.27], [-7.457, -10.545, 22.263], [-4.677, -9.621, 22.263], [-9.925, -8.695, 22.265], [-4.818, -2.544, 23.668], [-2.041, -1.617, 23.667], [-7.289, -0.69, 23.666], [-8.524, -11.803, 23.666], [-5.124, -5.324, 23.67], [-2.347, -4.397, 23.67], [-7.596, -3.471, 23.67], [-5.434, -8.101, 23.669], [-2.655, -7.175, 23.671], [-7.903, -6.251, 23.671], [-5.746, -10.878, 23.666], [-10.993, -9.952, 23.668], [-8.214, -9.026, 23.668], [-6.529, -2.209, 25.066], [-3.752, -1.281, 25.066], [-0.973, -0.355, 25.066], [-10.234, -11.469, 25.066], [-6.834, -4.99, 25.071], [-4.057, -4.062, 25.07], [-1.279, -3.136, 25.068], [-7.143, -7.768, 25.073], [-4.366, -6.841, 25.073], [-9.613, -5.915, 25.072], [-7.457, -10.542, 25.069], [-4.677, -9.617, 25.069], [-9.923, -8.692, 25.071], [-4.817, -2.541, 26.448], [-2.04, -1.615, 26.446], [-7.288, -0.688, 26.446], [-8.524, -11.8, 26.45], [-5.124, -5.32, 26.457], [-2.346, -4.394, 26.452], [-7.594, -3.468, 26.449], [-5.435, -8.097, 26.459], [-2.656, -7.171, 26.456], [-7.904, -6.246, 26.456], [-5.746, -10.875, 26.452], [-10.994, -9.949, 26.453], [-8.214, -9.022, 26.458], [-6.504, -2.203, 27.242], [-3.727, -1.276, 27.242], [-0.95, -0.351, 27.241], [-10.212, -11.463, 27.243], [-6.812, -4.985, 27.248], [-4.034, -4.058, 27.246], [-1.255, -3.132, 27.244], [-7.123, -7.761, 27.254], [-4.344, -6.837, 27.252], [-9.592, -5.91, 27.25], [-7.434, -10.537, 27.247], [-4.655, -9.613, 27.247], [-9.904, -8.687, 27.25], [-4.792, -2.538, 28.618], [-2.018, -1.61, 28.616], [-7.268, -0.681, 28.615], [-8.503, -11.794, 28.621], [-5.102, -5.318, 28.633], [-2.327, -4.391, 28.624], [-7.571, -3.464, 28.619], [-5.415, -8.095, 28.637], [-2.637, -7.169, 28.632], [-7.884, -6.241, 28.63], [-5.725, -10.871, 28.627], [-10.976, -9.942, 28.628], [-8.196, -9.017, 28.634], [-6.498, -2.199, 30.011], [-3.723, -1.273, 30.012], [-0.948, -0.344, 30.019], [-10.212, -11.453, 30.021], [-6.806, -4.985, 30.027], [-4.034, -4.059, 30.028], [-1.252, -3.133, 30.018], [-7.127, -7.76, 30.041], [-4.345, -6.838, 30.042], [-9.596, -5.913, 30.033], [-7.435, -10.53, 30.03], [-4.663, -9.614, 30.037], [-9.91, -8.686, 30.038], [-4.785, -2.535, 31.413], [-2.008, -1.611, 31.405], [-7.263, -0.679, 31.4], [-8.501, -11.794, 31.416], [-5.1, -5.318, 31.449], [-2.327, -4.394, 31.426], [-7.563, -3.465, 31.41], [-5.419, -8.094, 31.453], [-2.638, -7.17, 31.444], [-7.887, -6.234, 31.433], [-5.73, -10.87, 31.441], [-10.986, -9.934, 31.439], [-8.209, -9.012, 31.45]]}}, {"contact_face": "(0001)", "contact_strains_percent": [1.2, -6.9], "area_angstrom2": 96.6, "formula": "B112Ge105Ru85", "electron_barrier_eV": 0.61, "hole_barrier_eV": 0.04, "interface_energy_J_per_m2": 1.14, "k_mesh": [6, 2, 1], "largest_force_eV_per_angstrom": 0.084, "relaxation_settled": true, "thickest_mixed_layer_angstrom": 0.5, "contact_atoms": 197, "contact_atoms_over_3.6_angstrom_from_the_semiconductors": 152, "structure_from_the_learned_potential": {"lattice_angstrom": [[4.013, 4.013, 0.0], [-12.04, 12.04, 0.0], [-1.348, -1.991, 43.495]], "species": ["B", "B", "B", "B", "B", "B", "B", "B", "B", "B", "B", "B", "B", "B", "B", "B", "B", "B", "B", "B", "B", "B", "B", "B", "B", "B", "B", "B", "Ru", "Ru", "Ru", "Ru", "Ru", "Ru", "Ru", "Ru", "Ru", "Ru", "Ru", "Ru", "Ru", "Ru", "Ge", "Ge", "Ge", "Ge", "Ge", "Ge", "Ge", "Ge", "Ge", "Ge", "Ge", "Ge", "Ge", "Ge", "Ge", "Ge", "Ge", "Ge", "Ge", "Ge", "Ge", "Ge", "Ge", "Ge", "Ge", "Ge", "Ge", "Ge", "Ge", "Ge", "Ge", "Ge", "Ge", "Ge", "Ge", "Ge", "Ge", "Ge", "Ge", "Ge", "Ge", "Ge", "Ge", "Ge", "Ge", "Ge", "Ge", "Ge", "Ge", "Ge", "Ge", "Ge", "Ge", "Ge", "Ge", "Ge", "Ge", "Ge", "Ge", "Ge", "Ge", "Ge", "Ge", "Ge", "Ge", "Ge", "Ge", "Ge", "Ge", "Ge", "Ge", "Ge", "Ge", "Ge", "Ge", "Ge", "Ge", "Ge", "Ge", "Ge", "Ge", "Ge", "Ge", "Ge", "Ge", "Ge", "Ge", "Ge", "Ge", "Ge", "Ge", "Ge", "Ge", "Ge", "Ge", "Ru", "Ge", "Ge", "Ge", "Ge", "Ge", "Ge", "Ge", "Ge", "Ge", "Ge", "Ru", "Ru", "Ru", "Ru", "Ru", "Ru", "Ru", "Ru", "Ru", "Ru", "Ru", "Ru", "Ru", "Ru", "B", "B", "B", "B", "B", "B", "B", "B", "B", "B", "B", "B", "B", "B", "B", "B", "B", "B", "B", "B", "B", "B", "B", "B", "B", "B", "B", "B", "Ru", "Ru", "Ru", "Ru", "Ru", "Ru", "Ru", "Ru", "Ru", "Ru", "Ru", "Ru", "Ru", "Ru", "B", "B", "B", "B", "B", "B", "B", "B", "B", "B", "B", "B", "B", "B", "Ru", "Ru", "Ru", "Ru", "Ru", "Ru", "Ru", "Ru", "Ru", "Ru", "Ru", "Ru", "Ru", "Ru", "B", "B", "B", "B", "B", "B", "B", "B", "B", "B", "B", "B", "B", "B", "B", "B", "B", "B", "B", "B", "B", "B", "B", "B", "B", "B", "B", "B", "Ru", "Ru", "Ru", "Ru", "Ru", "Ru", "Ru", "Ru", "Ru", "Ru", "Ru", "Ru", "Ru", "Ru", "B", "B", "B", "B", "B", "B", "B", "B", "B", "B", "B", "B", "B", "B", "Ru", "Ru", "Ru", "Ru", "Ru", "Ru", "Ru", "Ru", "Ru", "Ru", "Ru", "Ru", "Ru", "Ru"], "cartesian_positions_angstrom": [[-3.668, 4.513, -14.837], [-4.8, 10.263, -14.835], [-7.409, 11.116, -14.818], [-1.093, 3.648, -14.83], [-4.222, 7.402, -14.827], [1.496, 2.786, -14.809], [-6.823, 8.245, -14.82], [-5.398, 13.12, -14.807], [0.912, 5.645, -14.817], [-0.51, 0.777, -14.794], [-1.675, 6.52, -14.808], [-2.229, 9.403, -14.803], [-7.971, 13.978, -14.781], [-9.973, 11.977, -14.779], [-5.265, 8.686, -14.056], [-5.834, 11.537, -14.033], [-7.846, 9.526, -14.018], [-1.529, 2.058, -14.026], [-4.678, 5.822, -14.029], [0.477, 4.061, -14.021], [-0.114, 6.925, -14.028], [-2.094, 4.934, -14.02], [1.045, 1.217, -13.992], [-10.421, 10.392, -13.989], [-3.236, 10.696, -14.003], [3.066, 3.224, -13.981], [-8.399, 12.405, -13.979], [-2.645, 7.833, -13.98], [-3.657, 4.5, -12.708], [-1.099, 3.628, -12.7], [-4.805, 10.255, -12.7], [-4.225, 7.45, -12.686], [-9.982, 11.966, -12.667], [-7.388, 11.094, -12.674], [-0.525, 0.82, -12.664], [1.518, 2.774, -12.655], [-6.808, 8.284, -12.671], [0.939, 5.662, -12.645], [-2.217, 9.451, -12.638], [-7.968, 13.993, -12.619], [-5.412, 13.12, -12.626], [-1.675, 6.499, -12.637], [-4.262, 5.899, -10.72], [0.412, 3.918, -10.711], [-5.918, 11.312, -10.671], [0.104, 7.054, -10.678], [-4.8, 8.8, -10.6], [-7.844, 9.456, -10.617], [-9.453, 14.157, -10.378], [-1.491, 1.925, -10.398], [-6.498, 14.31, -10.385], [-2.49, 9.751, -9.78], [-1.981, 6.066, -9.776], [-10.03, 12.221, -8.819], [2.126, 4.013, -8.69], [-1.92, 3.871, -8.622], [-6.058, 7.905, -8.592], [-6.086, 12.47, -8.558], [-2.07, 7.937, -8.231], [-8.106, 12.056, -7.222], [-11.945, 12.106, -7.186], [0.106, 3.981, -7.151], [-4.06, 12.138, -7.151], [-3.929, 3.98, -7.066], [-4.136, 7.935, -6.98], [-8.025, 10.097, -5.7], [-8.028, 14.066, -5.749], [-4.013, 5.952, -5.614], [-4.045, 10.062, -5.716], [0.016, 2.016, -5.687], [0.016, 5.975, -5.685], [-2.007, 10.033, -4.257], [-6.02, 10.033, -4.257], [2.007, 6.02, -4.257], [-2.007, 6.02, -4.257], [-6.02, 14.047, -4.257], [2.007, 2.007, -4.257], [-6.02, 8.027, -2.838], [-6.02, 12.04, -2.838], [-2.007, 4.013, -2.838], [-2.007, 8.027, -2.838], [-10.033, 12.04, -2.838], [2.007, 4.013, -2.838], [0.0, 8.027, -1.419], [-4.013, 8.027, -1.419], [4.013, 4.013, -1.419], [0.0, 4.013, -1.419], [-4.013, 12.04, -1.419], [-8.027, 12.04, -1.419], [-4.013, 6.02, 0.0], [-4.013, 10.033, 0.0], [0.0, 2.007, 0.0], [0.0, 6.02, 0.0], [-8.027, 10.033, 0.0], [-8.027, 14.047, 0.0], [2.007, 6.02, 1.419], [-2.007, 6.02, 1.419], [-6.02, 14.047, 1.419], [2.007, 2.007, 1.419], [-2.007, 10.033, 1.419], [-6.02, 10.033, 1.419], [-2.007, 4.013, 2.838], [-2.007, 8.027, 2.838], [-10.033, 12.04, 2.838], [2.007, 4.013, 2.838], [-6.02, 8.027, 2.838], [-6.02, 12.04, 2.838], [4.013, 4.013, 4.257], [0.0, 4.013, 4.257], [-4.013, 12.04, 4.257], [-8.027, 12.04, 4.257], [0.0, 8.027, 4.257], [-4.013, 8.027, 4.257], [-0.005, 2.012, 5.723], [0.006, 6.018, 5.618], [-8.04, 10.023, 5.732], [-8.02, 14.048, 5.637], [-4.002, 6.025, 5.733], [-4.026, 10.032, 5.673], [-9.963, 14.086, 7.094], [1.918, 6.015, 7.1], [-1.903, 6.032, 7.101], [-6.1, 14.028, 7.133], [-2.06, 10.015, 7.141], [-5.99, 10.024, 7.154], [-10.081, 12.076, 8.494], [-2.038, 4.018, 8.505], [-6.101, 12.024, 8.598], [-6.025, 8.001, 8.592], [1.976, 4.029, 8.585], [-1.945, 8.008, 8.602], [-0.015, 0.777, 9.798], [-0.062, 3.302, 9.798], [-3.968, 7.322, 9.863], [-8.075, 8.453, 9.907], [-3.951, 4.788, 9.924], [-8.172, 11.631, 9.966], [-8.326, 9.989, 11.799], [-3.858, 11.406, 12.131], [-1.782, 9.555, 12.157], [-9.012, 12.434, 12.174], [1.534, 5.757, 12.141], [-6.801, 13.807, 12.212], [-0.292, 3.763, 12.202], [0.208, 0.531, 12.229], [-3.073, 4.402, 12.237], [-5.922, 10.019, 12.294], [-3.694, 7.611, 12.281], [-4.054, 5.832, 14.212], [-0.84, 2.073, 14.208], [-1.454, 4.93, 14.236], [-10.296, 13.238, 14.269], [-2.054, 7.868, 14.263], [-8.266, 15.257, 14.273], [1.143, 4.126, 14.254], [-4.645, 8.719, 14.302], [0.553, 6.967, 14.258], [-7.701, 12.414, 14.329], [-6.643, 6.708, 14.318], [-5.151, 11.549, 14.36], [-9.665, 10.395, 14.358], [-7.207, 9.548, 14.374], [2.166, 2.822, 15.594], [-1.021, 6.545, 15.582], [0.163, 0.795, 15.615], [-0.418, 3.682, 15.6], [-3.592, 7.417, 15.632], [-3.012, 4.541, 15.61], [-1.583, 9.42, 15.634], [1.59, 5.695, 15.611], [-7.271, 13.995, 15.667], [-6.165, 8.267, 15.68], [-9.296, 12.007, 15.676], [-4.155, 10.268, 15.684], [-6.733, 11.121, 15.703], [-8.754, 9.113, 15.736], [-1.441, 4.97, 16.397], [-4.02, 5.827, 16.414], [-2.01, 7.826, 16.418], [-10.317, 13.294, 16.426], [-8.316, 15.272, 16.428], [-0.852, 2.095, 16.404], [1.156, 4.103, 16.408], [0.553, 6.964, 16.411], [-4.599, 8.692, 16.464], [-7.729, 12.423, 16.481], [-6.596, 6.687, 16.471], [-7.174, 9.545, 16.503], [-5.172, 11.554, 16.5], [-9.743, 10.427, 16.494], [-6.134, 8.283, 17.907], [-4.128, 10.29, 17.903], [-6.714, 11.156, 17.921], [-9.291, 12.038, 17.892], [-8.722, 9.151, 17.927], [-7.285, 14.037, 17.896], [2.175, 2.852, 17.858], [-0.403, 3.708, 17.834], [0.169, 0.843, 17.849], [1.606, 5.714, 17.839], [-0.979, 6.566, 17.848], [-3.554, 7.424, 17.864], [-2.983, 4.562, 17.841], [-1.545, 9.428, 17.864], [-7.171, 9.544, 19.34], [-5.165, 11.549, 19.339], [-7.75, 12.426, 19.33], [-10.336, 13.29, 19.302], [-9.757, 10.423, 19.33], [-8.328, 15.296, 19.303], [1.136, 4.11, 19.282], [-1.439, 4.958, 19.28], [-0.867, 2.101, 19.281], [0.567, 6.966, 19.281], [-2.009, 7.82, 19.294], [-4.585, 8.677, 19.32], [-4.014, 5.813, 19.293], [-6.593, 6.668, 19.32], [-6.132, 8.286, 20.764], [-4.126, 10.293, 20.764], [-6.711, 11.161, 20.771], [-9.292, 12.031, 20.761], [-8.717, 9.155, 20.773], [-7.286, 14.038, 20.761], [2.175, 2.857, 20.742], [-0.402, 3.71, 20.73], [0.169, 0.85, 20.741], [1.605, 5.717, 20.73], [-0.972, 6.569, 20.733], [-3.55, 7.425, 20.745], [-2.979, 4.563, 20.732], [-1.543, 9.432, 20.745], [-7.167, 9.551, 22.188], [-5.16, 11.558, 22.188], [-7.742, 12.424, 22.186], [-10.324, 13.285, 22.176], [-9.749, 10.417, 22.186], [-8.318, 15.291, 22.175], [1.143, 4.108, 22.164], [-1.433, 4.962, 22.162], [-0.863, 2.101, 22.164], [0.574, 6.969, 22.162], [-2.003, 7.826, 22.168], [-4.583, 8.686, 22.18], [-4.01, 5.82, 22.169], [-6.59, 6.679, 22.179], [-6.155, 8.261, 22.962], [-4.148, 10.268, 22.961], [-6.731, 11.132, 22.967], [-9.312, 11.994, 22.962], [-8.738, 9.126, 22.968], [-7.305, 14.001, 22.962], [2.154, 2.818, 22.949], [-0.424, 3.673, 22.941], [0.148, 0.811, 22.949], [1.583, 5.68, 22.941], [-0.994, 6.537, 22.942], [-3.572, 7.398, 22.95], [-3.0, 4.53, 22.942], [-1.565, 9.404, 22.95], [-7.191, 9.521, 24.388], [-5.185, 11.528, 24.389], [-7.767, 12.39, 24.391], [-10.347, 13.245, 24.384], [-9.774, 10.383, 24.391], [-8.341, 15.252, 24.383], [1.12, 4.067, 24.374], [-1.457, 4.925, 24.372], [-0.886, 2.06, 24.374], [0.55, 6.932, 24.37], [-2.026, 7.794, 24.374], [-4.607, 8.656, 24.381], [-4.033, 5.787, 24.376], [-2.6, 10.663, 24.379], [-6.15, 8.269, 25.815], [-4.146, 10.276, 25.815], [-6.732, 11.141, 25.826], [-9.307, 11.997, 25.83], [-8.74, 9.132, 25.825], [-7.302, 14.003, 25.83], [2.159, 2.814, 25.822], [-0.422, 3.671, 25.813], [0.155, 0.806, 25.821], [1.585, 5.676, 25.812], [-0.993, 6.539, 25.812], [-3.566, 7.405, 25.814], [-2.999, 4.535, 25.812], [-1.556, 9.412, 25.815], [-7.197, 9.526, 27.252], [-5.193, 11.529, 27.259], [-7.771, 12.396, 27.276], [-10.346, 13.241, 27.27], [-9.779, 10.389, 27.271], [-8.343, 15.246, 27.266], [1.117, 4.06, 27.255], [-1.464, 4.922, 27.252], [-0.889, 2.053, 27.25], [0.547, 6.937, 27.244], [-2.031, 7.805, 27.249], [-4.607, 8.663, 27.249], [-4.03, 5.8, 27.257], [-2.605, 10.672, 27.24]]}, "structure_relaxed_in_r2scan": {"lattice_angstrom": [[4.013, 4.013, 0.0], [-12.04, 12.04, 0.0], [-1.344, -1.985, 43.359]], "species": ["B", "B", "B", "B", "B", "B", "B", "B", "B", "B", "B", "B", "B", "B", "B", "B", "B", "B", "B", "B", "B", "B", "B", "B", "B", "B", "B", "B", "Ru", "Ru", "Ru", "Ru", "Ru", "Ru", "Ru", "Ru", "Ru", "Ru", "Ru", "Ru", "Ru", "Ru", "Ge", "Ge", "Ge", "Ge", "Ge", "Ge", "Ge", "Ge", "Ge", "Ge", "Ge", "Ge", "Ge", "Ge", "Ge", "Ge", "Ge", "Ge", "Ge", "Ge", "Ge", "Ge", "Ge", "Ge", "Ge", "Ge", "Ge", "Ge", "Ge", "Ge", "Ge", "Ge", "Ge", "Ge", "Ge", "Ge", "Ge", "Ge", "Ge", "Ge", "Ge", "Ge", "Ge", "Ge", "Ge", "Ge", "Ge", "Ge", "Ge", "Ge", "Ge", "Ge", "Ge", "Ge", "Ge", "Ge", "Ge", "Ge", "Ge", "Ge", "Ge", "Ge", "Ge", "Ge", "Ge", "Ge", "Ge", "Ge", "Ge", "Ge", "Ge", "Ge", "Ge", "Ge", "Ge", "Ge", "Ge", "Ge", "Ge", "Ge", "Ge", "Ge", "Ge", "Ge", "Ge", "Ge", "Ge", "Ge", "Ge", "Ge", "Ge", "Ge", "Ge", "Ge", "Ge", "Ru", "Ge", "Ge", "Ge", "Ge", "Ge", "Ge", "Ge", "Ge", "Ge", "Ge", "Ru", "Ru", "Ru", "Ru", "Ru", "Ru", "Ru", "Ru", "Ru", "Ru", "Ru", "Ru", "Ru", "Ru", "B", "B", "B", "B", "B", "B", "B", "B", "B", "B", "B", "B", "B", "B", "B", "B", "B", "B", "B", "B", "B", "B", "B", "B", "B", "B", "B", "B", "Ru", "Ru", "Ru", "Ru", "Ru", "Ru", "Ru", "Ru", "Ru", "Ru", "Ru", "Ru", "Ru", "Ru", "B", "B", "B", "B", "B", "B", "B", "B", "B", "B", "B", "B", "B", "B", "Ru", "Ru", "Ru", "Ru", "Ru", "Ru", "Ru", "Ru", "Ru", "Ru", "Ru", "Ru", "Ru", "Ru", "B", "B", "B", "B", "B", "B", "B", "B", "B", "B", "B", "B", "B", "B", "B", "B", "B", "B", "B", "B", "B", "B", "B", "B", "B", "B", "B", "B", "Ru", "Ru", "Ru", "Ru", "Ru", "Ru", "Ru", "Ru", "Ru", "Ru", "Ru", "Ru", "Ru", "Ru", "B", "B", "B", "B", "B", "B", "B", "B", "B", "B", "B", "B", "B", "B", "Ru", "Ru", "Ru", "Ru", "Ru", "Ru", "Ru", "Ru", "Ru", "Ru", "Ru", "Ru", "Ru", "Ru"], "cartesian_positions_angstrom": [[-3.667, 4.515, -14.796], [-4.8, 10.254, -14.784], [-7.414, 11.114, -14.778], [-1.087, 3.66, -14.793], [-4.222, 7.393, -14.79], [1.493, 2.786, -14.791], [-6.827, 8.238, -14.778], [-5.405, 13.118, -14.764], [0.92, 5.651, -14.779], [-0.503, 0.775, -14.786], [-1.669, 6.528, -14.758], [-2.238, 9.4, -14.754], [-7.973, 13.983, -14.743], [-9.97, 11.97, -14.752], [-5.269, 8.682, -14.02], [-5.839, 11.533, -13.999], [-7.847, 9.522, -13.991], [-1.503, 2.063, -14.015], [-4.69, 5.812, -13.994], [0.483, 4.07, -13.999], [-0.113, 6.929, -13.986], [-2.096, 4.956, -13.99], [1.056, 1.214, -13.998], [-10.417, 10.395, -13.962], [-3.24, 10.697, -13.965], [3.055, 3.234, -13.976], [-8.406, 12.407, -13.948], [-2.65, 7.829, -13.95], [-3.639, 4.503, -12.655], [-1.106, 3.634, -12.66], [-4.805, 10.243, -12.636], [-4.228, 7.427, -12.643], [-9.992, 11.987, -12.611], [-7.401, 11.095, -12.637], [-0.492, 0.808, -12.645], [1.499, 2.771, -12.632], [-6.794, 8.287, -12.616], [0.977, 5.658, -12.61], [-2.213, 9.439, -12.582], [-7.988, 14.036, -12.569], [-5.405, 13.109, -12.593], [-1.66, 6.513, -12.584], [-4.291, 5.89, -10.682], [0.411, 4.003, -10.689], [-5.888, 11.428, -10.696], [0.257, 7.102, -10.626], [-5.068, 8.713, -10.631], [-7.847, 9.526, -10.565], [-9.554, 14.093, -10.405], [-1.367, 1.839, -10.479], [-6.498, 14.378, -10.454], [-2.61, 9.715, -9.9], [-1.898, 6.074, -9.881], [-10.049, 12.216, -8.767], [2.08, 3.989, -8.66], [-1.992, 3.919, -8.616], [-6.035, 7.781, -8.538], [-6.055, 12.484, -8.553], [-2.068, 7.926, -8.282], [-8.079, 12.06, -7.205], [-11.984, 12.106, -7.161], [0.068, 3.957, -7.141], [-4.048, 12.13, -7.146], [-3.96, 3.995, -7.052], [-4.106, 7.928, -6.977], [-8.018, 10.086, -5.69], [-8.034, 14.069, -5.74], [-4.013, 5.957, -5.597], [-4.037, 10.053, -5.706], [0.005, 2.006, -5.666], [0.004, 5.977, -5.686], [-2.007, 10.033, -4.257], [-6.02, 10.033, -4.257], [2.007, 6.02, -4.257], [-2.007, 6.02, -4.257], [-6.02, 14.047, -4.257], [2.007, 2.007, -4.257], [-6.02, 8.027, -2.838], [-6.02, 12.04, -2.838], [-2.007, 4.013, -2.838], [-2.007, 8.027, -2.838], [-10.033, 12.04, -2.838], [2.007, 4.013, -2.838], [0.0, 8.027, -1.419], [-4.013, 8.027, -1.419], [4.013, 4.013, -1.419], [0.0, 4.013, -1.419], [-4.013, 12.04, -1.419], [-8.027, 12.04, -1.419], [-4.013, 6.02, 0.0], [-4.013, 10.033, 0.0], [0.0, 2.007, 0.0], [0.0, 6.02, 0.0], [-8.027, 10.033, 0.0], [-8.027, 14.047, 0.0], [2.007, 6.02, 1.419], [-2.007, 6.02, 1.419], [-6.02, 14.047, 1.419], [2.007, 2.007, 1.419], [-2.007, 10.033, 1.419], [-6.02, 10.033, 1.419], [-2.007, 4.013, 2.838], [-2.007, 8.027, 2.838], [-10.033, 12.04, 2.838], [2.007, 4.013, 2.838], [-6.02, 8.027, 2.838], [-6.02, 12.04, 2.838], [4.013, 4.013, 4.257], [0.0, 4.013, 4.257], [-4.013, 12.04, 4.257], [-8.027, 12.04, 4.257], [0.0, 8.027, 4.257], [-4.013, 8.027, 4.257], [-0.004, 2.011, 5.726], [0.014, 6.019, 5.618], [-8.041, 10.022, 5.737], [-8.018, 14.048, 5.636], [-4.0, 6.023, 5.742], [-4.022, 10.03, 5.68], [-9.965, 14.084, 7.088], [1.93, 6.01, 7.109], [-1.896, 6.037, 7.1], [-6.097, 14.037, 7.137], [-2.052, 10.013, 7.152], [-5.994, 10.007, 7.157], [-10.066, 12.089, 8.508], [-2.001, 4.021, 8.497], [-6.099, 12.018, 8.595], [-6.028, 7.988, 8.622], [2.001, 4.021, 8.604], [-1.927, 8.006, 8.62], [-0.005, 0.795, 9.823], [-0.04, 3.315, 9.815], [-3.943, 7.297, 9.877], [-8.098, 8.436, 9.921], [-3.913, 4.77, 9.888], [-8.153, 11.625, 9.954], [-8.335, 9.999, 11.797], [-3.886, 11.481, 12.182], [-1.779, 9.525, 12.176], [-8.928, 12.475, 12.17], [1.499, 5.711, 12.136], [-6.823, 13.867, 12.228], [-0.288, 3.722, 12.253], [0.19, 0.535, 12.278], [-3.117, 4.422, 12.272], [-5.896, 10.004, 12.282], [-3.701, 7.578, 12.321], [-4.058, 5.821, 14.2], [-0.839, 2.048, 14.176], [-1.455, 4.945, 14.22], [-10.279, 13.254, 14.257], [-2.07, 7.858, 14.249], [-8.272, 15.239, 14.278], [1.141, 4.119, 14.258], [-4.658, 8.756, 14.299], [0.542, 6.962, 14.244], [-7.718, 12.44, 14.348], [-6.666, 6.723, 14.306], [-5.158, 11.537, 14.368], [-9.641, 10.397, 14.361], [-7.223, 9.555, 14.364], [2.172, 2.826, 15.618], [-1.018, 6.548, 15.592], [0.174, 0.799, 15.614], [-0.422, 3.673, 15.603], [-3.6, 7.416, 15.638], [-3.008, 4.537, 15.606], [-1.595, 9.421, 15.633], [1.59, 5.694, 15.615], [-7.26, 14.008, 15.691], [-6.173, 8.277, 15.691], [-9.292, 12.004, 15.687], [-4.156, 10.271, 15.702], [-6.744, 11.133, 15.722], [-8.755, 9.1, 15.747], [-1.443, 4.971, 16.381], [-4.026, 5.823, 16.398], [-2.016, 7.822, 16.409], [-10.316, 13.3, 16.422], [-8.313, 15.28, 16.432], [-0.853, 2.093, 16.38], [1.154, 4.101, 16.409], [0.552, 6.967, 16.402], [-4.6, 8.693, 16.459], [-7.727, 12.435, 16.497], [-6.595, 6.692, 16.464], [-7.17, 9.549, 16.511], [-5.177, 11.551, 16.516], [-9.737, 10.433, 16.499], [-6.138, 8.269, 17.895], [-4.133, 10.277, 17.892], [-6.722, 11.145, 17.914], [-9.294, 12.031, 17.884], [-8.726, 9.135, 17.916], [-7.284, 14.034, 17.891], [2.173, 2.843, 17.851], [-0.409, 3.697, 17.817], [0.167, 0.835, 17.831], [1.603, 5.705, 17.824], [-0.985, 6.554, 17.832], [-3.561, 7.41, 17.848], [-2.988, 4.551, 17.82], [-1.553, 9.416, 17.847], [-7.173, 9.55, 19.326], [-5.169, 11.556, 19.326], [-7.749, 12.44, 19.315], [-10.34, 13.301, 19.286], [-9.753, 10.434, 19.315], [-8.33, 15.306, 19.288], [1.13, 4.122, 19.258], [-1.446, 4.968, 19.255], [-0.873, 2.113, 19.254], [0.558, 6.976, 19.254], [-2.018, 7.828, 19.27], [-4.59, 8.684, 19.3], [-4.022, 5.822, 19.268], [-6.598, 6.677, 19.3], [-6.138, 8.271, 20.727], [-4.132, 10.276, 20.726], [-6.716, 11.148, 20.736], [-9.295, 12.023, 20.722], [-8.722, 9.142, 20.736], [-7.288, 14.028, 20.722], [2.169, 2.846, 20.703], [-0.408, 3.7, 20.688], [0.162, 0.84, 20.699], [1.598, 5.708, 20.688], [-0.98, 6.558, 20.692], [-3.558, 7.411, 20.706], [-2.987, 4.551, 20.69], [-1.551, 9.418, 20.706], [-7.171, 9.548, 22.143], [-5.164, 11.556, 22.142], [-7.744, 12.426, 22.14], [-10.329, 13.287, 22.127], [-9.75, 10.419, 22.14], [-8.322, 15.293, 22.127], [1.139, 4.112, 22.116], [-1.44, 4.965, 22.114], [-0.869, 2.105, 22.115], [0.567, 6.971, 22.113], [-2.011, 7.826, 22.124], [-4.59, 8.684, 22.135], [-4.018, 5.819, 22.124], [-6.597, 6.677, 22.134], [-6.155, 8.26, 22.917], [-4.148, 10.268, 22.916], [-6.73, 11.132, 22.921], [-9.31, 12.0, 22.912], [-8.736, 9.126, 22.922], [-7.302, 14.006, 22.911], [2.155, 2.824, 22.9], [-0.423, 3.681, 22.891], [0.148, 0.817, 22.898], [1.584, 5.688, 22.891], [-0.995, 6.542, 22.894], [-3.573, 7.4, 22.905], [-3.001, 4.536, 22.894], [-1.567, 9.406, 22.904], [-7.188, 9.536, 24.334], [-5.182, 11.542, 24.334], [-7.761, 12.408, 24.333], [-10.343, 13.265, 24.322], [-9.766, 10.401, 24.333], [-8.336, 15.271, 24.32], [1.124, 4.091, 24.313], [-1.454, 4.947, 24.314], [-0.882, 2.084, 24.312], [0.552, 6.955, 24.312], [-2.025, 7.812, 24.32], [-4.606, 8.673, 24.326], [-4.032, 5.805, 24.321], [-2.598, 10.678, 24.326], [-6.149, 8.259, 25.748], [-4.145, 10.266, 25.747], [-6.734, 11.13, 25.753], [-9.301, 11.99, 25.75], [-8.737, 9.12, 25.756], [-7.293, 13.995, 25.745], [2.162, 2.812, 25.737], [-0.417, 3.672, 25.736], [0.154, 0.803, 25.738], [1.588, 5.68, 25.733], [-0.989, 6.536, 25.739], [-3.57, 7.4, 25.742], [-2.998, 4.533, 25.738], [-1.558, 9.404, 25.747], [-7.193, 9.538, 27.174], [-5.189, 11.539, 27.175], [-7.763, 12.416, 27.187], [-10.34, 13.261, 27.169], [-9.77, 10.403, 27.184], [-8.331, 15.262, 27.16], [1.129, 4.089, 27.162], [-1.456, 4.946, 27.172], [-0.88, 2.079, 27.158], [0.555, 6.961, 27.16], [-2.03, 7.817, 27.169], [-4.603, 8.68, 27.167], [-4.025, 5.818, 27.174], [-2.602, 10.685, 27.162]]}}, {"contact_face": "(0001)", "contact_strains_percent": [-2.5, -6.2], "area_angstrom2": 80.5, "formula": "B108Ge77Ru85", "electron_barrier_eV": 0.47, "hole_barrier_eV": 0.18, "interface_energy_J_per_m2": 1.33, "rough_electron_barriers_at_the_semiconductors_upper_and_lower_faces_from_the_field_in_its_middle_eV": [0.57, 0.38], "depth_of_the_deepest_atom_whose_bonding_differs_from_the_bulks_angstrom": 4.3, "k_mesh": [6, 2, 1], "largest_force_eV_per_angstrom": 0.115, "relaxation_settled": true, "thickest_mixed_layer_angstrom": 0.7, "contact_atoms": 193, "contact_atoms_over_3.6_angstrom_from_the_semiconductors": 153, "structure_from_the_learned_potential": {"lattice_angstrom": [[4.013, 4.013, 0.0], [-12.04, 8.027, 0.0], [-1.183, 3.344, 43.102]], "species": ["B", "B", "B", "B", "B", "B", "B", "B", "B", "B", "B", "B", "B", "B", "B", "B", "B", "B", "B", "B", "B", "B", "B", "B", "Ru", "Ru", "Ru", "Ru", "Ru", "Ru", "Ru", "Ru", "Ru", "Ru", "Ru", "Ru", "Ge", "Ge", "Ge", "Ge", "Ge", "Ge", "Ge", "Ru", "Ge", "Ge", "Ge", "Ge", "Ge", "Ge", "Ge", "Ge", "Ge", "Ge", "Ge", "Ge", "Ge", "Ge", "Ge", "Ge", "Ge", "Ge", "Ge", "Ge", "Ge", "Ge", "Ge", "Ge", "Ge", "Ge", "Ge", "Ge", "Ge", "Ge", "Ge", "Ge", "Ge", "Ge", "Ge", "Ge", "Ge", "Ge", "Ge", "Ge", "Ge", "Ge", "Ge", "Ge", "Ge", "Ge", "Ge", "Ge", "Ge", "Ge", "Ge", "Ge", "Ge", "Ge", "Ge", "Ge", "Ge", "Ge", "Ge", "Ge", "Ge", "Ge", "Ge", "Ge", "Ge", "Ge", "Ge", "Ge", "Ge", "Ge", "Ru", "Ru", "Ru", "Ru", "Ru", "Ru", "Ru", "Ru", "Ru", "Ru", "Ru", "Ru", "B", "B", "B", "B", "B", "B", "B", "B", "B", "B", "B", "B", "Ru", "Ru", "Ru", "Ru", "Ru", "Ru", "Ru", "Ru", "Ru", "Ru", "Ru", "Ru", "B", "B", "B", "B", "B", "B", "B", "B", "B", "B", "B", "B", "B", "B", "B", "B", "B", "B", "B", "B", "B", "B", "B", "B", "Ru", "Ru", "Ru", "Ru", "Ru", "Ru", "Ru", "Ru", "Ru", "Ru", "Ru", "Ru", "B", "B", "B", "B", "B", "B", "B", "B", "B", "B", "B", "B", "Ru", "Ru", "Ru", "Ru", "Ru", "Ru", "Ru", "Ru", "Ru", "Ru", "Ru", "Ru", "B", "B", "B", "B", "B", "B", "B", "B", "B", "B", "B", "B", "B", "B", "B", "B", "B", "B", "B", "B", "B", "B", "B", "B", "Ru", "Ru", "Ru", "Ru", "Ru", "Ru", "Ru", "Ru", "Ru", "Ru", "Ru", "Ru", "B", "B", "B", "B", "B", "B", "B", "B", "B", "B", "B", "B", "Ru", "Ru", "Ru", "Ru", "Ru", "Ru", "Ru", "Ru", "Ru", "Ru", "Ru", "Ru"], "cartesian_positions_angstrom": [[-1.518, 3.948, -13.048], [-2.2, 6.618, -13.043], [-0.858, 1.26, -13.024], [-6.892, 5.288, -13.024], [-10.232, 8.61, -13.013], [0.496, 5.947, -13.028], [-5.547, 9.945, -13.012], [-4.863, 7.278, -13.021], [1.141, 3.267, -13.01], [-4.194, 4.618, -13.022], [-7.56, 7.946, -13.002], [-8.223, 10.627, -12.997], [-0.401, 2.809, -12.248], [-1.052, 5.496, -12.257], [-5.746, 4.154, -12.251], [-3.057, 3.48, -12.247], [-11.769, 8.154, -12.217], [-4.399, 8.823, -12.222], [-6.407, 6.81, -12.229], [-9.097, 7.464, -12.216], [-9.77, 10.152, -12.213], [-3.727, 6.156, -12.233], [1.626, 4.8, -12.222], [-7.09, 9.49, -12.21], [-0.832, 1.276, -10.892], [-4.213, 4.604, -10.916], [-1.529, 3.955, -10.901], [-4.888, 7.282, -10.899], [-2.186, 6.642, -10.898], [-6.852, 5.263, -10.893], [-7.534, 7.929, -10.884], [-10.216, 8.586, -10.86], [-8.235, 10.614, -10.86], [-5.56, 9.924, -10.851], [0.507, 5.956, -10.848], [1.139, 3.252, -10.831], [-1.131, 5.639, -8.899], [1.721, 4.749, -8.787], [-9.866, 10.036, -8.8], [-5.905, 8.275, -8.717], [-9.749, 7.176, -8.701], [-6.07, 4.144, -8.682], [-2.352, 3.321, -8.658], [-0.228, 1.979, -8.149], [-7.984, 11.545, -7.69], [-7.919, 7.968, -7.18], [-0.003, 4.255, -7.1], [-3.998, 8.059, -7.179], [-4.112, 4.05, -7.112], [-0.023, 1.931, -5.738], [-7.99, 6.002, -5.685], [-8.039, 10.011, -5.718], [-0.009, 6.131, -5.576], [-4.005, 6.074, -5.713], [-6.02, 10.033, -4.257], [-2.007, 6.02, -4.257], [-6.02, 6.02, -4.257], [2.007, 2.007, -4.257], [-2.007, 2.007, -4.257], [-10.033, 8.027, -2.838], [-2.007, 8.027, -2.838], [-6.02, 8.027, -2.838], [2.007, 4.013, -2.838], [-2.007, 4.013, -2.838], [-4.013, 8.027, -1.419], [0.0, 4.013, -1.419], [-4.013, 4.013, -1.419], [-8.027, 8.027, -1.419], [4.013, 4.013, -1.419], [-8.027, 6.02, 0.0], [0.0, 6.02, 0.0], [-4.013, 6.02, 0.0], [-8.027, 10.033, 0.0], [0.0, 2.007, 0.0], [-2.007, 6.02, 1.419], [2.007, 2.007, 1.419], [-2.007, 2.007, 1.419], [-6.02, 6.02, 1.419], [-6.02, 10.033, 1.419], [-2.007, 8.027, 2.838], [2.007, 4.013, 2.838], [-2.007, 4.013, 2.838], [-6.02, 8.027, 2.838], [-10.033, 8.027, 2.838], [0.0, 4.013, 4.257], [-8.027, 8.027, 4.257], [4.013, 4.013, 4.257], [-4.013, 4.013, 4.257], [-4.013, 8.027, 4.257], [0.033, 5.996, 5.736], [-7.961, 10.04, 5.708], [-0.016, 2.009, 5.722], [-4.038, 5.988, 5.621], [-8.033, 6.066, 5.686], [-2.079, 5.927, 7.063], [-9.988, 10.038, 7.088], [-6.024, 5.963, 7.095], [-5.958, 10.091, 7.212], [-1.982, 2.066, 7.263], [-5.288, 7.978, 8.309], [-2.762, 7.927, 8.327], [-2.927, 4.051, 8.483], [2.076, 3.955, 8.594], [-9.791, 8.168, 8.663], [-4.702, 5.319, 10.64], [-8.175, 8.604, 10.655], [0.115, 6.509, 10.659], [-8.634, 11.316, 10.69], [0.669, 3.874, 10.681], [-7.517, 5.973, 10.692], [-1.894, 4.439, 10.693], [-2.625, 7.252, 10.715], [-10.871, 9.177, 10.745], [-5.517, 8.16, 10.748], [-3.572, 4.127, 12.646], [-4.251, 6.831, 12.655], [-1.573, 6.129, 12.662], [-6.259, 4.808, 12.662], [1.768, 2.801, 12.69], [-7.609, 10.151, 12.698], [1.105, 5.452, 12.705], [-9.607, 8.164, 12.708], [-6.948, 7.492, 12.715], [-0.894, 3.452, 12.716], [-0.251, 0.772, 12.724], [-4.934, 9.49, 12.728], [-4.7, 5.266, 14.014], [-6.063, 10.623, 14.032], [-0.025, 6.599, 14.023], [-2.696, 7.266, 14.022], [-1.377, 1.925, 14.036], [-2.038, 4.579, 14.027], [-8.718, 11.266, 14.05], [-8.086, 8.636, 14.051], [0.636, 3.934, 14.05], [-5.374, 7.937, 14.051], [-10.738, 9.267, 14.058], [-7.383, 5.917, 14.052], [-1.582, 6.142, 15.553], [-4.256, 6.813, 15.555], [-6.261, 4.806, 15.556], [-3.588, 4.137, 15.558], [-6.938, 7.484, 15.576], [1.759, 2.799, 15.584], [-0.251, 0.792, 15.59], [-7.601, 10.158, 15.593], [-4.93, 9.491, 15.585], [-0.915, 3.465, 15.587], [1.094, 5.478, 15.589], [-9.616, 8.148, 15.597], [-1.371, 1.921, 17.003], [-10.738, 9.278, 17.002], [0.636, 3.929, 17.001], [-8.73, 11.284, 17.002], [-6.049, 10.614, 17.006], [-7.385, 5.93, 16.99], [-4.712, 5.265, 16.981], [-8.06, 8.607, 17.002], [-5.38, 7.937, 16.989], [-2.705, 7.272, 16.98], [-0.036, 6.606, 16.987], [-2.041, 4.598, 16.987], [-0.234, 0.784, 17.786], [-9.597, 8.142, 17.79], [1.773, 2.791, 17.784], [-7.589, 10.147, 17.785], [-4.91, 9.476, 17.78], [-6.247, 4.795, 17.766], [-3.577, 4.129, 17.767], [-6.918, 7.47, 17.776], [-4.241, 6.802, 17.764], [-1.57, 6.136, 17.765], [1.103, 5.469, 17.782], [-0.903, 3.462, 17.78], [-1.358, 1.908, 19.223], [-10.722, 9.265, 19.225], [0.649, 3.915, 19.223], [-8.715, 11.271, 19.224], [-6.037, 10.601, 19.223], [-7.373, 5.918, 19.215], [-4.699, 5.251, 19.212], [-8.043, 8.594, 19.222], [-5.367, 7.924, 19.214], [-2.692, 7.257, 19.212], [-0.02, 6.591, 19.216], [-2.026, 4.584, 19.216], [-0.235, 0.787, 20.661], [-9.597, 8.144, 20.66], [1.772, 2.794, 20.661], [-7.591, 10.151, 20.659], [-4.912, 9.48, 20.654], [-6.25, 4.798, 20.65], [-3.577, 4.131, 20.652], [-6.919, 7.474, 20.654], [-4.244, 6.805, 20.65], [-1.571, 6.138, 20.652], [1.102, 5.47, 20.658], [-0.904, 3.464, 20.657], [-1.361, 1.91, 22.092], [-10.725, 9.267, 22.093], [0.646, 3.916, 22.092], [-8.718, 11.274, 22.093], [-6.042, 10.605, 22.09], [-7.378, 5.922, 22.085], [-4.703, 5.253, 22.084], [-8.048, 8.598, 22.09], [-5.372, 7.929, 22.085], [-2.696, 7.26, 22.084], [-0.022, 6.591, 22.088], [-2.029, 4.585, 22.088], [-0.239, 0.787, 23.553], [-9.603, 8.146, 23.549], [1.768, 2.793, 23.552], [-7.596, 10.152, 23.549], [-4.919, 9.483, 23.543], [-6.256, 4.8, 23.542], [-3.581, 4.13, 23.545], [-6.926, 7.477, 23.544], [-4.249, 6.807, 23.542], [-1.574, 6.137, 23.544], [1.1, 5.468, 23.551], [-0.906, 3.461, 23.55], [-1.376, 1.923, 24.312], [-10.742, 9.282, 24.312], [0.631, 3.93, 24.312], [-8.735, 11.288, 24.312], [-6.058, 10.62, 24.307], [-7.394, 5.938, 24.303], [-4.717, 5.268, 24.303], [-8.064, 8.614, 24.308], [-5.387, 7.944, 24.303], [-2.711, 7.275, 24.303], [-0.036, 6.605, 24.307], [-2.043, 4.598, 24.307], [-0.254, 0.801, 25.772], [-9.618, 8.16, 25.765], [1.753, 2.807, 25.771], [-7.611, 10.167, 25.766], [-4.934, 9.499, 25.759], [-6.27, 4.817, 25.757], [-3.595, 4.145, 25.764], [-6.941, 7.493, 25.76], [-4.264, 6.823, 25.758], [-1.589, 6.152, 25.76], [1.085, 5.482, 25.771], [-0.921, 3.475, 25.769], [-1.376, 1.923, 27.206], [-10.744, 9.284, 27.204], [0.633, 3.932, 27.205], [-8.734, 11.293, 27.205], [-6.058, 10.625, 27.194], [-7.392, 5.948, 27.189], [-4.711, 5.273, 27.19], [-8.065, 8.621, 27.197], [-5.387, 7.949, 27.19], [-2.709, 7.281, 27.188], [-0.032, 6.606, 27.198], [-2.042, 4.6, 27.196], [-0.258, 0.801, 28.655], [-9.618, 8.161, 28.637], [1.753, 2.806, 28.647], [-7.61, 10.174, 28.642], [-4.931, 9.5, 28.624], [-6.262, 4.824, 28.621], [-3.592, 4.144, 28.638], [-6.938, 7.502, 28.635], [-4.26, 6.827, 28.628], [-1.585, 6.153, 28.625], [1.086, 5.484, 28.654], [-0.922, 3.473, 28.641]]}, "structure_relaxed_in_r2scan": {"lattice_angstrom": [[4.013, 4.013, 0.0], [-12.04, 8.027, 0.0], [-1.217, 3.359, 42.989]], "species": ["B", "B", "B", "B", "B", "B", "B", "B", "B", "B", "B", "B", "B", "B", "B", "B", "B", "B", "B", "B", "B", "B", "B", "B", "Ru", "Ru", "Ru", "Ru", "Ru", "Ru", "Ru", "Ru", "Ru", "Ru", "Ru", "Ru", "Ge", "Ge", "Ge", "Ge", "Ge", "Ge", "Ge", "Ru", "Ge", "Ge", "Ge", "Ge", "Ge", "Ge", "Ge", "Ge", "Ge", "Ge", "Ge", "Ge", "Ge", "Ge", "Ge", "Ge", "Ge", "Ge", "Ge", "Ge", "Ge", "Ge", "Ge", "Ge", "Ge", "Ge", "Ge", "Ge", "Ge", "Ge", "Ge", "Ge", "Ge", "Ge", "Ge", "Ge", "Ge", "Ge", "Ge", "Ge", "Ge", "Ge", "Ge", "Ge", "Ge", "Ge", "Ge", "Ge", "Ge", "Ge", "Ge", "Ge", "Ge", "Ge", "Ge", "Ge", "Ge", "Ge", "Ge", "Ge", "Ge", "Ge", "Ge", "Ge", "Ge", "Ge", "Ge", "Ge", "Ge", "Ge", "Ru", "Ru", "Ru", "Ru", "Ru", "Ru", "Ru", "Ru", "Ru", "Ru", "Ru", "Ru", "B", "B", "B", "B", "B", "B", "B", "B", "B", "B", "B", "B", "Ru", "Ru", "Ru", "Ru", "Ru", "Ru", "Ru", "Ru", "Ru", "Ru", "Ru", "Ru", "B", "B", "B", "B", "B", "B", "B", "B", "B", "B", "B", "B", "B", "B", "B", "B", "B", "B", "B", "B", "B", "B", "B", "B", "Ru", "Ru", "Ru", "Ru", "Ru", "Ru", "Ru", "Ru", "Ru", "Ru", "Ru", "Ru", "B", "B", "B", "B", "B", "B", "B", "B", "B", "B", "B", "B", "Ru", "Ru", "Ru", "Ru", "Ru", "Ru", "Ru", "Ru", "Ru", "Ru", "Ru", "Ru", "B", "B", "B", "B", "B", "B", "B", "B", "B", "B", "B", "B", "B", "B", "B", "B", "B", "B", "B", "B", "B", "B", "B", "B", "Ru", "Ru", "Ru", "Ru", "Ru", "Ru", "Ru", "Ru", "Ru", "Ru", "Ru", "Ru", "B", "B", "B", "B", "B", "B", "B", "B", "B", "B", "B", "B", "Ru", "Ru", "Ru", "Ru", "Ru", "Ru", "Ru", "Ru", "Ru", "Ru", "Ru", "Ru"], "cartesian_positions_angstrom": [[-1.484, 3.922, -13.013], [-2.169, 6.595, -13.012], [-0.823, 1.241, -12.984], [-6.854, 5.262, -13.017], [-10.188, 8.596, -12.996], [0.524, 5.927, -12.986], [-5.505, 9.927, -12.989], [-4.835, 7.267, -13.02], [1.182, 3.249, -12.973], [-4.159, 4.6, -12.994], [-7.523, 7.929, -12.985], [-8.183, 10.61, -12.963], [-0.362, 2.794, -12.204], [-1.025, 5.477, -12.22], [-5.705, 4.129, -12.235], [-3.032, 3.464, -12.221], [-11.726, 8.138, -12.196], [-4.359, 8.799, -12.211], [-6.379, 6.786, -12.234], [-9.046, 7.445, -12.208], [-9.719, 10.135, -12.184], [-3.712, 6.149, -12.224], [1.664, 4.785, -12.186], [-7.048, 9.469, -12.18], [-0.788, 1.244, -10.822], [-4.183, 4.603, -10.865], [-1.51, 3.941, -10.86], [-4.881, 7.262, -10.869], [-2.192, 6.639, -10.852], [-6.783, 5.242, -10.87], [-7.476, 7.898, -10.848], [-10.173, 8.549, -10.838], [-8.164, 10.611, -10.809], [-5.509, 9.9, -10.808], [0.533, 5.95, -10.796], [1.179, 3.224, -10.793], [-1.134, 5.57, -8.904], [1.705, 4.71, -8.77], [-9.861, 9.988, -8.795], [-5.857, 8.225, -8.724], [-9.72, 7.21, -8.71], [-6.119, 4.164, -8.691], [-2.376, 3.28, -8.653], [-0.241, 1.992, -8.156], [-7.936, 11.566, -7.712], [-7.894, 7.965, -7.176], [-0.012, 4.234, -7.026], [-3.994, 8.06, -7.107], [-4.14, 4.073, -7.137], [-0.036, 1.955, -5.723], [-7.986, 6.019, -5.664], [-8.043, 10.016, -5.737], [-0.011, 6.16, -5.572], [-4.008, 6.065, -5.691], [-6.02, 10.033, -4.257], [-2.007, 6.02, -4.257], [-6.02, 6.02, -4.257], [2.007, 2.007, -4.257], [-2.007, 2.007, -4.257], [-10.033, 8.027, -2.838], [-2.007, 8.027, -2.838], [-6.02, 8.027, -2.838], [2.007, 4.013, -2.838], [-2.007, 4.013, -2.838], [-4.013, 8.027, -1.419], [0.0, 4.013, -1.419], [-4.013, 4.013, -1.419], [-8.027, 8.027, -1.419], [4.013, 4.013, -1.419], [-8.027, 6.02, 0.0], [0.0, 6.02, 0.0], [-4.013, 6.02, 0.0], [-8.027, 10.033, 0.0], [0.0, 2.007, 0.0], [-2.007, 6.02, 1.419], [2.007, 2.007, 1.419], [-2.007, 2.007, 1.419], [-6.02, 6.02, 1.419], [-6.02, 10.033, 1.419], [-2.007, 8.027, 2.838], [2.007, 4.013, 2.838], [-2.007, 4.013, 2.838], [-6.02, 8.027, 2.838], [-10.033, 8.027, 2.838], [0.0, 4.013, 4.257], [-8.027, 8.027, 4.257], [4.013, 4.013, 4.257], [-4.013, 4.013, 4.257], [-4.013, 8.027, 4.257], [0.044, 6.003, 5.731], [-7.982, 10.044, 5.7], [-0.015, 1.997, 5.7], [-4.029, 5.982, 5.63], [-8.018, 6.06, 5.672], [-2.05, 5.913, 7.056], [-10.007, 10.016, 7.07], [-6.028, 5.931, 7.118], [-5.96, 10.07, 7.171], [-1.956, 2.039, 7.259], [-5.334, 7.971, 8.316], [-2.816, 7.888, 8.299], [-2.847, 4.022, 8.454], [2.015, 3.922, 8.57], [-9.833, 8.142, 8.637], [-4.711, 5.357, 10.611], [-8.261, 8.622, 10.67], [0.105, 6.568, 10.623], [-8.682, 11.346, 10.684], [0.635, 3.893, 10.671], [-7.514, 5.998, 10.672], [-1.928, 4.458, 10.695], [-2.614, 7.324, 10.724], [-10.898, 9.176, 10.729], [-5.537, 8.187, 10.763], [-3.575, 4.152, 12.655], [-4.277, 6.866, 12.639], [-1.586, 6.137, 12.651], [-6.269, 4.831, 12.672], [1.766, 2.837, 12.698], [-7.612, 10.187, 12.706], [1.096, 5.47, 12.686], [-9.623, 8.201, 12.719], [-6.972, 7.526, 12.694], [-0.895, 3.461, 12.712], [-0.265, 0.793, 12.743], [-4.96, 9.535, 12.734], [-4.715, 5.287, 14.061], [-6.073, 10.666, 14.087], [-0.03, 6.605, 14.063], [-2.721, 7.286, 14.072], [-1.396, 1.934, 14.077], [-2.041, 4.596, 14.082], [-8.73, 11.284, 14.117], [-8.098, 8.652, 14.116], [0.616, 3.958, 14.108], [-5.389, 7.967, 14.107], [-10.742, 9.292, 14.125], [-7.4, 5.941, 14.098], [-1.58, 6.155, 15.547], [-4.258, 6.824, 15.547], [-6.26, 4.821, 15.558], [-3.592, 4.147, 15.554], [-6.94, 7.498, 15.57], [1.755, 2.81, 15.584], [-0.25, 0.803, 15.59], [-7.598, 10.172, 15.58], [-4.928, 9.511, 15.581], [-0.918, 3.472, 15.575], [1.096, 5.49, 15.571], [-9.615, 8.162, 15.597], [-1.378, 1.931, 17.022], [-10.744, 9.289, 17.025], [0.625, 3.942, 17.016], [-8.736, 11.296, 17.022], [-6.057, 10.629, 17.029], [-7.394, 5.946, 17.007], [-4.718, 5.277, 17.001], [-8.065, 8.622, 17.022], [-5.388, 7.956, 17.005], [-2.713, 7.286, 16.996], [-0.038, 6.615, 17.001], [-2.046, 4.608, 16.999], [-0.243, 0.795, 17.786], [-9.603, 8.154, 17.79], [1.763, 2.805, 17.782], [-7.598, 10.16, 17.78], [-4.92, 9.491, 17.777], [-6.256, 4.807, 17.762], [-3.586, 4.14, 17.762], [-6.926, 7.484, 17.772], [-4.251, 6.816, 17.757], [-1.58, 6.148, 17.756], [1.094, 5.478, 17.774], [-0.912, 3.472, 17.775], [-1.372, 1.927, 19.223], [-10.734, 9.285, 19.226], [0.634, 3.934, 19.221], [-8.729, 11.289, 19.225], [-6.05, 10.62, 19.226], [-7.384, 5.937, 19.213], [-4.711, 5.27, 19.209], [-8.054, 8.613, 19.224], [-5.378, 7.943, 19.214], [-2.705, 7.276, 19.207], [-0.034, 6.609, 19.21], [-2.039, 4.603, 19.209], [-0.235, 0.786, 20.641], [-9.596, 8.143, 20.641], [1.77, 2.794, 20.642], [-7.591, 10.15, 20.641], [-4.913, 9.479, 20.635], [-6.249, 4.796, 20.631], [-3.576, 4.128, 20.631], [-6.919, 7.472, 20.636], [-4.242, 6.803, 20.631], [-1.571, 6.136, 20.632], [1.102, 5.469, 20.638], [-0.905, 3.462, 20.639], [-1.368, 1.923, 22.085], [-10.732, 9.281, 22.084], [0.638, 3.93, 22.083], [-8.726, 11.287, 22.084], [-6.048, 10.618, 22.082], [-7.384, 5.935, 22.076], [-4.708, 5.266, 22.076], [-8.054, 8.611, 22.081], [-5.378, 7.941, 22.076], [-2.702, 7.273, 22.075], [-0.029, 6.605, 22.079], [-2.035, 4.599, 22.078], [-0.238, 0.792, 23.514], [-9.601, 8.149, 23.51], [1.768, 2.799, 23.512], [-7.595, 10.156, 23.51], [-4.917, 9.486, 23.505], [-6.254, 4.804, 23.505], [-3.58, 4.135, 23.508], [-6.924, 7.48, 23.506], [-4.248, 6.811, 23.505], [-1.574, 6.142, 23.508], [1.1, 5.474, 23.513], [-0.907, 3.467, 23.512], [-1.373, 1.927, 24.286], [-10.738, 9.284, 24.285], [0.633, 3.934, 24.285], [-8.732, 11.291, 24.285], [-6.054, 10.622, 24.282], [-7.39, 5.939, 24.278], [-4.714, 5.271, 24.278], [-8.06, 8.615, 24.282], [-5.383, 7.945, 24.278], [-2.707, 7.278, 24.278], [-0.034, 6.609, 24.281], [-2.041, 4.602, 24.281], [-0.245, 0.797, 25.713], [-9.607, 8.155, 25.705], [1.76, 2.802, 25.709], [-7.602, 10.161, 25.706], [-4.922, 9.49, 25.7], [-6.259, 4.809, 25.703], [-3.588, 4.139, 25.708], [-6.929, 7.484, 25.703], [-4.252, 6.814, 25.703], [-1.579, 6.147, 25.706], [1.094, 5.478, 25.713], [-0.913, 3.471, 25.711], [-1.379, 1.934, 27.143], [-10.748, 9.292, 27.135], [0.627, 3.942, 27.142], [-8.74, 11.3, 27.133], [-6.058, 10.628, 27.121], [-7.393, 5.947, 27.126], [-4.714, 5.276, 27.135], [-8.065, 8.622, 27.126], [-5.385, 7.952, 27.124], [-2.711, 7.284, 27.134], [-0.037, 6.615, 27.14], [-2.047, 4.61, 27.137], [-0.248, 0.794, 28.588], [-9.61, 8.154, 28.558], [1.763, 2.8, 28.571], [-7.602, 10.163, 28.559], [-4.924, 9.492, 28.549], [-6.256, 4.813, 28.565], [-3.584, 4.138, 28.578], [-6.928, 7.489, 28.563], [-4.254, 6.818, 28.564], [-1.574, 6.146, 28.567], [1.096, 5.479, 28.586], [-0.915, 3.468, 28.576]]}}], "notes_on_the_results": {"notes": ["at hole barriers under 0.02 eV the Fermi level is inside r²SCAN's own valence band, whose holes may hold the barrier up", "the search could add or remove atoms at the chemical potentials given, as if from a reservoir, and the interface energy includes what that gained; had the two crystals been their only source, with pure elements left over, the same cells would give 1.61 J/m², or less if those elements reacted in turn"]}, "run_times": ["structure search with the learned potential PET-MAD, 3 runs (270 to 338 atoms): 1,386 to 2,608 s each on 16 vCPUs (AMD EPYC).", "r²SCAN relaxation in our DFT code, 3 runs (270 to 338 atoms): 310 to 619 s each on 60 vCPUs (AMD EPYC).", "r²SCAN single point in our DFT code (338 atoms): 984 s on 60 vCPUs (AMD EPYC).", "r²SCAN single point in our DFT code, 2 runs (270 to 302 atoms): 227 to 317 s each on 60 vCPUs (AMD EPYC)."]}